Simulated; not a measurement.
{"formula": "Li4AgI5", "space_group": "P3m1", "property": "relaxed structure and formation energy", "method": {"name": "r²SCAN+rVV10", "program": "our DFT code"}, "notes": ["A learned potential took the relaxation's first steps, and DFT finished it. No distortion of lower symmetry was looked for, except any that an order of spins or orbitals brings, so the crystal may be unstable against one.", "The values with spin–orbit coupling rest on a further run, with no atom moved. All the others leave it out. In our tests on six compounds, our DFT code and VASP differed by 0.01 eV per atom on average in the coupling's effect on the formation energy.", "The hull is built from a list of measured and predicted phases of these elements, in the same method. Most of those were relaxed by a learned potential and then loosely by DFT, which in a few left the potential's cell as it was.", "In our tests the cohesive energies of 22 transition metals missed by 0.4 eV per atom on average, and a compound carries its elements' errors in proportion.", "A label such as Li1 counts that element's sites, in the structure's order.", "The formation energy is relative to bcc Li, fcc Ag and solid I₂.", "Our list of phases has no other structure of this formula, so none was compared.", "r²SCAN+rVV10 puts Cu's and Ag's filled d levels too high, so such a compound's gap is typically 1 to 2 eV too narrow, and can close.", "With spin–orbit coupling a gap in r²SCAN+rVV10 is usually too narrow, so it needn't be nearer the real one than the gap without."], "structure": {"cell": {"a": 4.527, "c": 36.769}, "sites": [["Li", "1a", 0, 0, 0], ["Li", "1a", 0, 0, 0.1974], ["Li", "1a", 0, 0, 0.3954], ["Li", "1a", 0, 0, 0.5934], ["Li", "1a", 0, 0, 0.7971], ["Li", "1b", "1/3", "2/3", 0.0984], ["Li", "1b", "1/3", "2/3", 0.2964], ["Li", "1b", "1/3", "2/3", 0.4944], ["Ag", "1b", "1/3", "2/3", 0.6931], ["Ag", "1b", "1/3", "2/3", 0.8961], ["I", "1a", 0, 0, 0.1224], ["I", "1a", 0, 0, 0.3205], ["I", "1a", 0, 0, 0.5185], ["I", "1a", 0, 0, 0.7221], ["I", "1a", 0, 0, 0.9251], ["I", "1b", "1/3", "2/3", 0.0235], ["I", "1b", "1/3", "2/3", 0.2214], ["I", "1b", "1/3", "2/3", 0.4195], ["I", "1b", "1/3", "2/3", 0.6167], ["I", "1b", "1/3", "2/3", 0.8196]], "relaxed_in": "r²SCAN+rVV10", "before_relaxation": {"source": "a calculated one from the Alexandria database", "space_group": "P3m1", "cell": {"a": 4.601, "c": 37.196}, "sites": [["Li", "1a", 0, 0, 0], ["Li", "1a", 0, 0, 0.1972], ["Li", "1a", 0, 0, 0.3947], ["Li", "1a", 0, 0, 0.5923], ["Li", "1a", 0, 0, 0.7965], ["Li", "1b", "1/3", "2/3", 0.0985], ["Li", "1b", "1/3", "2/3", 0.2961], ["Li", "1b", "1/3", "2/3", 0.4934], ["Ag", "1b", "1/3", "2/3", 0.6925], ["Ag", "1b", "1/3", "2/3", 0.8962], ["I", "1a", 0, 0, 0.1222], ["I", "1a", 0, 0, 0.3196], ["I", "1a", 0, 0, 0.5172], ["I", "1a", 0, 0, 0.7209], ["I", "1a", 0, 0, 0.9246], ["I", "1b", "1/3", "2/3", 0.0234], ["I", "1b", "1/3", "2/3", 0.2209], ["I", "1b", "1/3", "2/3", 0.4184], ["I", "1b", "1/3", "2/3", 0.6155], ["I", "1b", "1/3", "2/3", 0.8194]]}}, "values": {"formation_energy_eV_per_atom": -1.139, "energy_above_hull_meV_per_atom": 7, "cohesive_energy_eV_per_atom": 2.83, "band_gap_eV": 2.85, "gap_is_direct": true, "least_direct_gap_eV": 2.85, "density_g_per_cm3": 3.92, "volume_Å3_per_atom": 32.63, "magnetic_order": "none", "formation_energy_with_spin_orbit_eV_per_atom": -1.124, "band_gap_with_spin_orbit_eV": 2.64, "least_direct_gap_with_spin_orbit_eV": 2.64, "dimensions_of_bonding": 3, "is_polar": true, "nearest_neighbours_Å": {"Li–I": 2.74, "Ag–I": 2.81}, "neighbours": {"Li1, Li2, Li3, Li4, Li5, Li6, Li7 and Li8": "4 I at 2.74 to 2.76 Å [LiI₄ tetrahedron]", "Ag1 and Ag2": "4 I at 2.81 to 2.82 Å [AgI₄ tetrahedron]", "I1, I2, I3, I6, I7 and I8": "4 Li at 2.75 to 2.76 Å", "I4 and I5": "1 Li at 2.76 Å and 3 Ag at 2.82 Å", "I9 and I10": "3 Li at 2.74 to 2.75 Å and 1 Ag at 2.81 Å"}, "lowest_mixture_of_other_formulas": [{"formula": "LiI", "space_group": "Fm-3m", "share_of_atoms": 0.8, "formation_energy_eV_per_atom": -1.365, "structure_is_from": "the Materials Project"}, {"formula": "AgI", "space_group": "P6_3mc", "share_of_atoms": 0.2, "formation_energy_eV_per_atom": -0.269, "structure_is_from": "the Materials Project"}], "energy_above_that_mixture_meV_per_atom": 7}, "notes_on_the_results": {"notes": ["Through its 4 I, each Li shares corners with 6 to 12 Li (Li–I–Li 108 to 111°) and 0 to 6 Ag. Through its 4 I, each Ag shares corners with 6 Li and 6 Ag (Ag–I–Ag 107°).", "The relaxed crystal is itself among the listed phases, one from Alexandria.", "No moments survive from a start with parallel spins.", "The band gap is direct, at Γ."], "on_the_method": {"known_error": "On compounds with a large volume per atom in our tests, it missed measured formation enthalpies by 0.06 eV per atom and volumes by 1.7% on average. Its competing phases and elements may have used any of our builds. Put on one zero, their energies agreed within 0.13 meV per atom in nine of ten, but about one magnetic run in fifty ended in another state."}}, "run_times": {"relaxation_and_ground_state": ["The learned potential PET-MAD, first guess at the structure, which DFT may not use (20 atoms): 15 s on 4 vCPUs (AMD EPYC).", "Our DFT code, r²SCAN+rVV10 single point, 2 runs (20 atoms): 7 s (25 k-points, spin-polarised) and 10 s (64 k-points) on 16 vCPUs.", "Our DFT code, r²SCAN+rVV10 single point (20 atoms, 25 k-points): 33 s on 4 vCPUs (Intel Xeon).", "Our DFT code, r²SCAN+rVV10 relaxation (20 atoms, 25 k-points, 5 steps): 14 s on 16 vCPUs (Intel Xeon).", "Our DFT code, r²SCAN+rVV10 single point with band energies (20 atoms, 25 k-points, bands at 26 k-points): 9 s on 16 vCPUs (AMD EPYC).", "Our DFT code, r²SCAN+rVV10 single point with band energies (20 atoms, 25 k-points, bands at 6 k-points): 39 s on 4 vCPUs (Intel Xeon).", "Our DFT code, r²SCAN+rVV10+SOC single point with band energies, 2 runs (20 atoms, 25 k-points): 12 s (with a search for the band edges over many further k-points) and 25 s (bands at 7 k-points) on 16 vCPUs.", "Together these used 26 vCPU-minutes."]}}